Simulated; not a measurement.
{"formula": "SrRu2Al10", "space_group": "Cmcm", "property": "plasma frequency and Fermi velocity", "method": {"name": "r²SCAN", "program": "The DFT code and BoltzTraP2 26.3.1", "known_error": "In our tests on 28 metals, its plasma frequencies missed the measured ones by 13% in the median and were mostly too high, most of all in the magnets Fe and FeSn, at 1.7 and 2.6 times the measured."}, "notes": ["BoltzTraP2 interpolated the bands from 4191 irreducible k-points. The sums over the Fermi surface are at 300 K, without spin–orbit coupling. The plasma frequency is Drude's, unscreened. All electrons are taken to have one mean free path λ, which isn't calculated. Correlations that make electrons heavier are left out."], "structure": {"cell": {"a": 9.117, "b": 10.307, "c": 9.183}, "sites": [["Sr", "4c", 0, 0.1203, 0.25], ["Ru", "8d", 0.25, 0.25, 0], ["Al", "8e", 0.229, 0, 0], ["Al", "8f", 0, 0.1636, 0.6012], ["Al", "8f", 0, 0.3775, 0.0489], ["Al", "8g", 0.1497, 0.6285, 0.25], ["Al", "8g", 0.2279, 0.3634, 0.25]], "relaxed_in": "r²SCAN", "starting_structure": "a calculated one from the Alexandria database"}, "values": {"plasma_frequency_eV": 2.43, "rms_fermi_velocity_1e5_m_per_s": 3.31, "resistivity_times_mean_free_path_1e-16_ohm_m2": 30.2, "lowest_plasma_frequency_eV": 2.28, "highest_plasma_frequency_eV": 2.51, "resistivity_times_mean_free_path_along_best_axis_1e-16_ohm_m2": 27.6, "resistivity_times_mean_free_path_along_worst_axis_1e-16_ohm_m2": 35.6}, "ground_state": {"method": "r²SCAN", "program": "dft", "energy_above_hull_meV_per_atom": 1, "magnetic_order": "none"}, "notes_on_the_results": {"notes": ["The plasma frequency is 2.51 eV along c, 2.50 along b and 2.28 along a, with a root mean square of 2.43. On their own k-mesh, these sums have 0.34 states per eV and atom at the Fermi level.", "The resistivity times λ is 27.6 × 10⁻¹⁶ Ω m² along c, 28.4 along b and 35.6 along a, with a harmonic mean of 30.2."]}, "run_times": {"this_property": ["r²SCAN single point with band energies, 15 runs (26 atoms, 108 k-points): from 13 s (bands at 42 k-points) to 70 s (bands at 1,048 k-points) on 16 vCPUs (AMD EPYC), summing to 9.8 min.", "BoltzTraP2, band interpolation and Boltzmann transport, 5 runs (26 atoms, 7 bands): from 2 s (42 irreducible k-points) to 13 s (1,547 irreducible k-points) on 4 vCPUs (AMD EPYC), summing to 23 s.", "BoltzTraP2, band interpolation and Boltzmann transport (26 atoms, 7 bands, 4,191 irreducible k-points): 66 s on 32 vCPUs (AMD EPYC).", "Together these used 3.2 vCPU-hours."]}}